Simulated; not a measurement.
{"material": "amorphous Ge₂₃Si₅Te₆₂Se₁₀", "family": "infrared chalcogenide glasses", "design": {"base": "Te", "second": "Se", "second_percent": 10, "third": "Ge", "third_percent": 23, "fourth": "Si", "fourth_percent": 5}, "nominal_atomic_percent": {"Ge": 23.0, "Se": 10.0, "Si": 5.0, "Te": 62.0}, "method": "One cell of this glass, which learned potentials quenched from the melt and DFT then relaxed. One cell's values scatter about the glass's. The melts were cooled under a load, which was chosen to bring six trial glasses near their measured densities. So fast a quench leaves more disorder than a real glass has, and the composition may really crystallise or unmix. VASP then calculated the cells in r²SCAN+rVV10 at one k-point, without spin. A cell counts as relaxed if no force is over 0.15 eV/Å. A learned potential proposes how the ions follow a strain or a field, and directions in which it slides are pinned. That can leave one cell's modulus a fifth too high. The moduli are Voigt's averages, an upper bound. Neighbours are counted within 0.4 Å of the sum of their covalent radii but not across four-membered rings, and their means are over the atoms. The mean bond length averages each kind of bond's median. The formation energy is from the elements' crystals and molecules, whose runs had their own cutoff and k-meshes, with no correction. The electrons' responses are plain r²SCAN's. The spectrum is of independent electrons on a finer mesh, with the empty bands raised by HSE06's shift. Tauc's line is fitted where α is 100,000 to 400,000 per cm. The index is at 1550 nm, from that spectrum alone. The index leaves out the defects' absorption, below the Tauc gap or under 0.25 eV in r²SCAN. A nearly gapless cell's index can be a fifth from the others'.", "check_against_measurements": {"summary": "Against measurements on chalcogenide films and glasses, this method's mean error, and its root-mean-square error in a change, were: density 3% low and 4% (32 cases, and 1 with no value); Young's modulus 14% low and 20% (32 cases); index 7% high and 11% (18 cases); dielectric constant κ 4% high and 24% (8 cases, and 2 with no value); Tauc gap 22% low and 29% (27 cases). Over amorphous materials of all sorts, they were 1% high and 2% for 50 bond lengths, and 1% high and 13% for 53 coordination numbers. Between like materials the Tauc gap did no better than predicting no change. There were too few cases to judge dielectric constant κ. No formation energy or thermal conductivity was compared.", "properties": {"density": {"bar": "met", "least_change_taken_as_resolved": "10%"}, "Young's modulus": {"bar": "missed, with an error in a change of 20%, against a bar of 13% and 44% for predicting no change", "least_change_taken_as_resolved": "22%"}, "refractive index": {"bar": "missed, with an error in a change of 11%, against a bar of 3.5% and 22% for predicting no change", "least_change_taken_as_resolved": "13%"}, "mean bond length": {"bar": "missed, with an error in a change of 2.7% among films, against a bar of 2% and 22% for predicting no change", "least_change_taken_as_resolved": "4%"}, "mean coordination number": {"bar": "missed, with an error in a change of 13% (15% among films), against a bar of 10% and 69% for predicting no change", "least_change_taken_as_resolved": "17%"}}, "failed": {"Tauc gap, between like materials": "an error in a change of 29%, against a bar of 9% and 24% for predicting no change"}}, "atoms_in_the_cell": {"Ge": 23, "Se": 10, "Si": 5, "Te": 62}, "density_g_per_cm3": 5.207, "youngs_modulus_gpa": 23.056, "mean_coordination": 2.58, "mean_bond_length_angstrom": 2.627, "formation_energy_ev_per_atom": 0.02, "bulk_modulus_gpa": 16.082, "shear_modulus_gpa": 9.141, "failures": [], "structure_from_the_learned_potential": {"cubic_cell_side_angstrom": 14.887, "positions_angstrom": {"Ge": [[8.939, 10.894, 14.236], [0.671, 8.684, 13.7], [10.982, 5.375, 4.164], [13.73, 3.153, 12.256], [2.252, 1.008, 14.419], [5.324, 8.301, 9.084], [11.814, 5.132, 9.528], [1.844, 5.371, 12.476], [14.785, 13.948, 1.801], [0.656, 4.461, 6.682], [8.902, 12.053, 7.163], [10.904, 13.695, 11.799], [8.3, 8.121, 1.882], [0.874, 1.167, 6.696], [14.186, 7.308, 2.556], [2.683, 11.551, 0.275], [8.097, 6.452, 10.554], [11.298, 10.825, 0.04], [7.691, 14.154, 14.525], [12.494, 10.892, 3.391], [4.495, 0.618, 6.561], [3.104, 12.229, 11.249], [10.856, 13.747, 4.734]], "Se": [[7.568, 12.116, 0.84], [13.576, 0.904, 2.983], [9.646, 14.603, 6.729], [9.441, 0.066, 3.216], [9.145, 14.673, 10.247], [13.431, 0.656, 6.753], [10.513, 11.398, 4.792], [2.171, 13.144, 13.486], [8.108, 8.714, 14.308], [9.283, 11.503, 11.889]], "Si": [[4.07, 3.969, 0.336], [7.787, 12.998, 10.91], [13.213, 14.441, 4.764], [8.207, 0.575, 5.075], [5.316, 8.366, 3.818]], "Te": [[4.114, 2.932, 5.356], [7.144, 10.024, 3.638], [11.223, 8.86, 1.704], [5.364, 7.295, 1.501], [3.226, 9.842, 8.498], [5.249, 2.076, 14.038], [2.547, 0.201, 2.219], [13.01, 11.476, 13.056], [2.375, 13.966, 6.358], [7.276, 4.693, 8.716], [3.03, 9.407, 4.271], [14.599, 12.362, 4.555], [1.788, 6.475, 3.328], [4.611, 10.064, 14.295], [13.411, 4.897, 3.447], [8.016, 6.73, 6.245], [11.882, 12.846, 1.516], [14.396, 0.213, 14.126], [10.406, 2.937, 9.761], [0.462, 12.687, 10.628], [4.215, 5.861, 9.217], [5.477, 4.637, 2.306], [10.137, 0.013, 14.168], [2.906, 14.779, 10.13], [12.632, 1.462, 10.567], [5.406, 0.746, 9.083], [12.75, 10.219, 8.29], [13.112, 5.613, 11.732], [1.612, 6.602, 10.13], [4.318, 10.997, 6.259], [1.435, 2.832, 12.035], [12.996, 5.302, 7.117], [2.934, 9.002, 12.367], [13.53, 8.637, 4.854], [6.673, 12.003, 8.912], [6.527, 2.983, 10.868], [1.384, 2.788, 4.626], [11.045, 12.316, 8.896], [0.442, 6.235, 14.546], [7.505, 9.111, 7.729], [9.29, 4.829, 2.281], [0.107, 11.799, 7.994], [7.795, 4.931, 12.741], [6.558, 8.436, 11.393], [6.099, 14.093, 5.04], [1.882, 6.736, 6.113], [13.07, 2.615, 14.723], [10.802, 7.872, 5.12], [4.293, 5.592, 13.298], [0.615, 10.098, 0.986], [13.662, 9.092, 11.941], [1.333, 2.847, 8.621], [5.302, 6.596, 5.621], [1.758, 3.32, 1.031], [10.366, 7.328, 9.578], [6.047, 13.832, 12.48], [10.528, 3.748, 6.165], [7.73, 3.002, 5.374], [3.694, 12.588, 2.405], [10.904, 5.646, 0.156], [6.441, 0.814, 1.321], [10.057, 3.461, 13.558]]}}, "structure_relaxed_by_dft": {"cubic_cell_side_angstrom": 14.967, "positions_angstrom": {"Ge": [[9.01, 10.932, 14.247], [0.678, 8.731, 13.808], [11.116, 5.329, 4.155], [13.694, 3.228, 12.408], [2.23, 1.07, 14.526], [5.306, 8.271, 9.158], [11.846, 5.154, 9.598], [1.805, 5.484, 12.544], [14.932, 13.979, 1.908], [0.711, 4.538, 7.095], [8.925, 12.026, 7.246], [11.014, 13.63, 11.768], [8.385, 8.131, 1.832], [0.835, 1.135, 6.637], [14.455, 7.241, 2.564], [2.794, 11.665, 0.284], [8.16, 6.382, 10.699], [11.386, 10.863, 14.909], [7.717, 14.205, 14.545], [12.54, 10.924, 3.3], [4.436, 0.741, 6.526], [2.944, 12.288, 11.367], [10.909, 13.763, 4.798]], "Se": [[7.583, 12.14, 0.747], [13.641, 0.844, 3.055], [9.602, 14.588, 6.736], [9.516, 14.955, 3.219], [9.198, 14.8, 10.398], [13.473, 0.604, 6.832], [10.635, 11.397, 4.78], [2.186, 13.272, 13.629], [8.219, 8.734, 14.323], [9.306, 11.531, 11.876]], "Si": [[4.077, 4.04, 0.271], [7.831, 13.113, 10.958], [13.255, 14.482, 4.841], [8.263, 0.553, 5.039], [5.406, 8.404, 3.837]], "Te": [[3.925, 3.035, 5.333], [7.275, 10.022, 3.637], [11.305, 8.9, 1.659], [5.391, 7.39, 1.476], [3.235, 9.862, 8.557], [5.312, 2.119, 14.07], [2.529, 0.258, 2.241], [13.156, 11.557, 13.069], [2.401, 14.075, 6.206], [7.221, 4.673, 8.881], [3.145, 9.474, 4.418], [14.638, 12.4, 4.617], [1.908, 6.345, 3.564], [4.722, 10.211, 14.292], [13.478, 4.836, 3.305], [8.112, 6.735, 6.383], [11.941, 12.918, 1.418], [14.461, 0.303, 14.342], [10.463, 2.967, 9.788], [0.377, 12.893, 10.698], [4.179, 5.823, 9.216], [5.562, 4.712, 2.178], [10.227, 14.829, 14.256], [2.931, 14.879, 10.077], [12.678, 1.542, 10.666], [5.398, 0.864, 9.029], [12.849, 10.329, 8.324], [13.047, 5.68, 11.844], [1.596, 6.645, 10.128], [4.334, 11.088, 6.352], [1.324, 2.945, 12.17], [13.132, 5.398, 7.272], [2.898, 9.26, 12.449], [13.632, 8.717, 4.778], [6.726, 12.137, 8.937], [6.481, 3.011, 11.06], [1.138, 3.075, 4.804], [11.09, 12.4, 8.911], [0.396, 6.284, 14.658], [7.481, 9.105, 7.765], [9.359, 4.81, 2.314], [0.07, 11.986, 8.047], [7.849, 4.807, 12.893], [6.563, 8.358, 11.463], [6.043, 14.35, 4.914], [1.888, 6.792, 6.303], [13.077, 2.677, 14.918], [10.979, 7.854, 5.045], [4.264, 5.711, 13.342], [0.763, 10.146, 1.001], [13.868, 9.208, 11.921], [1.452, 2.545, 8.725], [5.499, 6.523, 5.543], [1.798, 3.382, 1.083], [10.33, 7.29, 9.464], [6.05, 13.91, 12.516], [10.582, 3.734, 6.162], [7.898, 3.015, 5.326], [3.688, 12.701, 2.46], [10.876, 5.643, 0.123], [6.533, 0.854, 1.259], [10.165, 3.287, 13.748]]}}, "run_times": ["melt and quench on a learned NEP in LAMMPS, and an anneal on PET-MAD-S 1.6, 6 runs (100 atoms): 1,268 to 1,319 s each on 4 vCPUs (AMD EPYC).", "r²SCAN+rVV10 relaxation in VASP, 6 runs (100 atoms): 1,174 to 2,327 s each on 16 vCPUs (AMD EPYC, Intel Xeon).", "r²SCAN response to a field in VASP, 4 runs (100 atoms): 1,383 to 4,339 s each on 16 vCPUs (AMD EPYC, Intel Xeon).", "r²SCAN+rVV10 force constants in VASP, 4 runs (100 atoms): 738 to 1,265 s each on 16 vCPUs (AMD EPYC).", "r²SCAN+rVV10 elastic constants in VASP, 6 runs (100 atoms): 805 to 2,153 s each on 16 vCPUs (AMD EPYC, Intel Xeon).", "HSE06 levels in VASP, 4 runs (100 atoms): 195 to 296 s each on 16 vCPUs (AMD EPYC, Intel Xeon).", "r²SCAN optical spectrum in VASP, 4 runs (100 atoms): 422 to 807 s each on 16 vCPUs (AMD EPYC, Intel Xeon)."]}